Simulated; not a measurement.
{"material": "amorphous Si₇₀Al₃₀ oxynitride with 63% N", "family": "silicate glasses and oxynitrides", "design": {"base": "Si", "second": "Al", "second_percent": 30, "third": null, "third_percent": 0, "fourth": null, "fourth_percent": 0, "nitrogen": 63}, "nominal_atomic_percent": {"Al": 12.46, "N": 36.82, "O": 21.63, "Si": 29.08}, "method": "One cell of this glass, which learned potentials quenched from the melt and DFT then relaxed. One cell's values scatter about the glass's. Springs kept the hot anions from pairing. So fast a quench leaves more disorder than a real glass has, and the composition may really crystallise or unmix. VASP then calculated the cells in r²SCAN+rVV10 at one k-point, without spin. A cell counts as relaxed if no force is over 0.15 eV/Å. A learned potential proposes how the ions follow a strain or a field, and directions in which it slides are pinned. That can leave one cell's modulus a fifth too high. The moduli are Voigt's averages, an upper bound. Neighbours are counted within 1.32 times the cation's usual distance to its three nearest anions, and their means are over the cations. The mean bond length averages each kind of bond's median. The formation energy is from the elements' crystals and molecules, whose runs had their own cutoff and k-meshes, with no correction. The electrons' responses are plain r²SCAN's. The spectrum is of independent electrons on a finer mesh, with the empty bands raised by HSE06's shift. Tauc's line is fitted where α is 30,000 to 200,000 per cm, and no gap is given where it ends well below the cells' lowest transitions. The index is at 633 nm, from ε∞ in a finite field, with that spectrum's dispersion.", "check_against_measurements": {"summary": "Against measurements on dense films and bulk glasses of oxides and oxynitrides, this method's mean error, and its root-mean-square error in a change, were: density 1% low and 5% (45 cases); Young's modulus 18% low and 21% (29 cases); index 1% high and 3% (34 cases); dielectric constant κ 3% low and 37% (76 cases); Tauc gap 13% low and 23% (31 cases, and 1 with no value). Over amorphous materials of all sorts, they were 1% high and 2% for 50 bond lengths, and 1% high and 13% for 53 coordination numbers. No formation energy or thermal conductivity was compared.", "properties": {"density": {"bar": "met", "least_change_taken_as_resolved": "12%"}, "Young's modulus": {"bar": "missed, with an error in a change of 21% (23% among films), against a bar of 11% and 64% for predicting no change", "least_change_taken_as_resolved": "26%"}, "refractive index": {"bar": "missed, with an error in a change of 4.1% among films, against a bar of 3.5% and 19% for predicting no change", "least_change_taken_as_resolved": "7%"}, "dielectric constant κ": {"bar": "missed, with an error in a change of 37% (45% among films), against a bar of 15% and 90% for predicting no change", "least_change_taken_as_resolved": "45%"}, "Tauc gap": {"bar": "missed, with an error in a change of 23%, against a bar of 9% and 39% for predicting no change", "least_change_taken_as_resolved": "26%"}, "mean bond length": {"bar": "missed, with an error in a change of 2.7% among films, against a bar of 2% and 22% for predicting no change", "least_change_taken_as_resolved": "4%"}, "mean coordination number": {"bar": "missed, with an error in a change of 13% (15% among films), against a bar of 10% and 69% for predicting no change", "least_change_taken_as_resolved": "17%"}}}, "atoms_in_the_cell": {"Al": 13, "N": 37, "O": 22, "Si": 29}, "density_g_per_cm3": 3.029, "youngs_modulus_gpa": 206.408, "mean_coordination": 4.143, "mean_bond_length_angstrom": 1.77, "formation_energy_ev_per_atom": -1.797, "static_dielectric_constant": 8.492, "refractive_index": 1.897, "tauc_gap_ev": 5.143, "bulk_modulus_gpa": 125.877, "shear_modulus_gpa": 84.131, "electronic_dielectric_constant": 3.517, "hse06_gap_between_levels_at_gamma_ev": 4.687, "failures": [], "structure_from_the_learned_potential": {"cubic_cell_side_angstrom": 10.392, "positions_angstrom": {"Al": [[7.309, 1.496, 9.685], [6.82, 2.832, 4.434], [2.838, 7.073, 3.607], [7.348, 0.837, 6.665], [4.951, 2.121, 8.786], [8.351, 2.962, 7.928], [4.652, 5.593, 2.113], [7.445, 6.532, 1.771], [3.945, 4.836, 5.338], [5.908, 0.655, 3.396], [1.255, 3.075, 5.519], [2.12, 3.993, 9.896], [9.581, 4.911, 0.248]], "N": [[2.993, 10.254, 1.611], [1.039, 7.429, 3.533], [6.05, 5.953, 0.539], [2.058, 2.495, 2.642], [8.43, 3.494, 4.085], [4.793, 1.312, 1.47], [3.304, 2.96, 8.962], [0.279, 10.167, 7.593], [9.763, 2.015, 2.007], [4.001, 6.223, 6.666], [3.83, 6.972, 9.604], [6.927, 2.137, 2.619], [3.022, 3.33, 5.912], [9.338, 8.965, 9.992], [6.207, 2.999, 10.277], [8.021, 7.127, 6.924], [6.772, 8.023, 9.259], [1.07, 2.343, 7.249], [4.059, 1.291, 6.937], [0.788, 0.51, 0.065], [2.669, 5.09, 0.952], [0.05, 6.302, 9.699], [4.213, 1.266, 4.01], [3.233, 5.211, 3.642], [7.99, 4.72, 8.999], [6.709, 1.983, 7.973], [0.452, 1.541, 4.845], [0.653, 10.11, 2.801], [4.498, 0.318, 9.269], [0.418, 3.565, 10.325], [5.431, 8.868, 7.016], [9.406, 6.614, 1.569], [1.427, 8.125, 0.665], [4.156, 7.882, 4.602], [3.045, 8.98, 7.237], [9.017, 6.177, 4.34], [9.135, 1.583, 9.416]], "O": [[5.04, 3.909, 2.223], [0.936, 7.515, 7.343], [4.988, 8.782, 0.636], [7.455, 8.223, 1.425], [9.37, 8.772, 4.761], [0.342, 4.456, 5.235], [3.612, 7.184, 1.962], [6.01, 6.578, 3.0], [5.211, 4.91, 8.595], [6.71, 1.137, 5.052], [8.929, 1.751, 6.67], [10.072, 5.323, 7.441], [5.356, 3.473, 5.22], [8.303, 4.238, 1.415], [7.087, 0.081, 0.197], [0.602, 4.854, 2.732], [7.852, 9.749, 7.384], [5.832, 9.401, 3.072], [2.203, 5.312, 8.453], [8.179, 4.397, 6.445], [6.928, 7.997, 4.856], [1.384, 9.32, 5.353]], "Si": [[4.139, 7.922, 6.309], [2.711, 6.871, 0.614], [0.476, 8.946, 4.069], [0.773, 6.193, 8.221], [5.679, 8.021, 3.832], [9.163, 4.609, 5.043], [3.858, 5.827, 8.315], [10.306, 2.014, 0.318], [0.548, 1.441, 3.155], [8.47, 5.621, 7.595], [8.464, 2.988, 2.48], [1.437, 9.791, 1.251], [3.386, 1.318, 2.514], [2.726, 2.435, 7.489], [8.412, 7.525, 5.219], [7.663, 8.981, 0.051], [4.283, 10.058, 7.713], [5.747, 2.689, 1.496], [1.387, 9.021, 6.947], [6.389, 4.674, 9.752], [2.157, 4.323, 2.516], [10.052, 10.39, 9.233], [10.201, 7.609, 0.309], [10.26, 6.297, 3.056], [4.219, 2.151, 5.421], [5.42, 7.473, 10.172], [6.985, 8.409, 7.611], [4.375, 10.289, 0.523], [0.094, 1.177, 6.527]]}}, "structure_relaxed_by_dft": {"cubic_cell_side_angstrom": 10.372, "positions_angstrom": {"Al": [[7.298, 1.499, 9.663], [6.817, 2.82, 4.443], [2.829, 7.06, 3.597], [7.335, 0.837, 6.663], [4.946, 2.12, 8.77], [8.333, 2.966, 7.897], [4.646, 5.584, 2.117], [7.432, 6.516, 1.78], [3.944, 4.831, 5.318], [5.893, 0.656, 3.398], [1.254, 3.072, 5.517], [2.108, 3.988, 9.875], [9.545, 4.904, 0.227]], "N": [[2.991, 10.227, 1.61], [1.03, 7.407, 3.522], [6.036, 5.936, 0.547], [2.053, 2.489, 2.628], [8.428, 3.477, 4.083], [4.773, 1.322, 1.463], [3.324, 3.002, 8.934], [0.276, 10.143, 7.574], [9.744, 2.01, 2.001], [3.989, 6.2, 6.646], [3.831, 6.935, 9.58], [6.917, 2.124, 2.627], [3.022, 3.322, 5.896], [9.318, 8.956, 9.988], [6.199, 2.993, 10.262], [8.006, 7.112, 6.91], [6.767, 7.999, 9.248], [1.076, 2.34, 7.251], [4.059, 1.289, 6.93], [0.791, 0.509, 0.063], [2.66, 5.081, 0.949], [0.031, 6.3, 9.654], [4.201, 1.259, 4.004], [3.223, 5.201, 3.629], [7.988, 4.713, 8.999], [6.692, 1.99, 7.958], [0.46, 1.542, 4.841], [0.644, 10.091, 2.792], [4.476, 0.327, 9.258], [0.413, 3.561, 10.301], [5.415, 8.841, 7.02], [9.383, 6.59, 1.552], [1.43, 8.107, 0.651], [4.137, 7.875, 4.597], [3.032, 8.964, 7.233], [8.987, 6.162, 4.326], [9.122, 1.579, 9.392]], "O": [[5.033, 3.907, 2.219], [0.935, 7.48, 7.279], [4.971, 8.759, 0.624], [7.438, 8.208, 1.436], [9.344, 8.761, 4.736], [0.352, 4.457, 5.227], [3.612, 7.167, 1.957], [5.998, 6.561, 3.009], [5.247, 4.922, 8.563], [6.685, 1.126, 5.055], [8.912, 1.747, 6.659], [10.051, 5.289, 7.416], [5.356, 3.474, 5.213], [8.277, 4.232, 1.413], [7.059, 0.086, 0.194], [0.594, 4.835, 2.725], [7.841, 9.734, 7.389], [5.81, 9.386, 3.056], [2.187, 5.303, 8.432], [8.15, 4.383, 6.438], [6.906, 7.998, 4.859], [1.385, 9.309, 5.332]], "Si": [[4.125, 7.904, 6.306], [2.712, 6.856, 0.604], [0.475, 8.928, 4.051], [0.765, 6.178, 8.185], [5.66, 8.011, 3.829], [9.149, 4.6, 5.038], [3.857, 5.793, 8.292], [10.289, 2.012, 0.315], [0.544, 1.441, 3.151], [8.456, 5.613, 7.59], [8.447, 2.981, 2.477], [1.434, 9.769, 1.25], [3.376, 1.31, 2.513], [2.73, 2.445, 7.476], [8.39, 7.512, 5.207], [7.645, 8.967, 0.061], [4.272, 10.039, 7.708], [5.744, 2.684, 1.501], [1.38, 9.002, 6.925], [6.388, 4.663, 9.744], [2.149, 4.314, 2.51], [10.03, 10.372, 9.217], [10.182, 7.595, 0.3], [10.23, 6.278, 3.041], [4.219, 2.141, 5.413], [5.412, 7.449, 10.153], [6.976, 8.389, 7.604], [4.372, 10.27, 0.529], [0.099, 1.178, 6.522]]}}, "run_times": ["melt and quench on the learned potential PET-MAD-S 1.6 (with VASP's single points, to correct its pressure), 6 runs (96 to 101 atoms): 5,559 to 7,226 s each on 4 vCPUs (AMD EPYC).", "r²SCAN+rVV10 relaxation in VASP, 6 runs (96 to 101 atoms): 154 to 391 s each on 16 vCPUs (AMD EPYC, Intel Xeon).", "r²SCAN response to a field in VASP, 4 runs (96 to 101 atoms): 710 to 802 s each on 16 vCPUs (AMD EPYC).", "r²SCAN+rVV10 force constants in VASP, 4 runs (96 to 101 atoms): 309 to 562 s each on 16 vCPUs (AMD EPYC, Intel Xeon).", "r²SCAN+rVV10 elastic constants in VASP, 6 runs (96 to 101 atoms): 571 to 752 s each on 16 vCPUs (AMD EPYC).", "HSE06 levels in VASP, 4 runs (96 to 101 atoms): 97 to 190 s each on 16 vCPUs (AMD EPYC).", "r²SCAN optical spectrum in VASP, 4 runs (96 to 101 atoms): 272 to 697 s each on 16 vCPUs (AMD EPYC, Intel Xeon)."]}